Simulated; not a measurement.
{"material": "amorphous Sc₀.₆La₀.₄O₁.₅ on GaN", "family": "amorphous insulators on GaN and silicon carbide", "design": {"channel": "GaN", "host": "Sc", "guest": "La", "share": 0.4, "nitrogen": 0}, "what": "band alignment of amorphous Sc₀.₆La₀.₄O₁.₅ on GaN(0001)", "method": "The line-up is the mean of 10 stacks in r²SCAN, and the insulator's edges are the median of 6 vibrating cells in dielectric-dependent PBE0. All were quenched with the learned potential PET-MAD. The channel's edges are HSE06's, with spin–orbit coupling. The code is our DFT code, but for the channel's lattice and spin–orbit shift and the permittivity, which are VASP's. The interfaces are abrupt, with no interlayer. A stack has a gap if r²SCAN gives it over 0.3 eV at its one k-point. The others are averaged in, and the barriers are unsound if they are the majority. The optical permittivity is from r²SCAN in VASP.", "check_against_measurements": {"summary": "Barriers for holes were compared with 18 photoemission values from three groups, mostly of simple oxides on GaN. A change of insulator within one group's values was 0.63 eV off, against 1.03 eV for predicting no change, but among the metal oxides alone it was hardly better than predicting no change. Barriers for electrons failed the same check (1.6 eV off, no better than no change), and oxynitrides, the interface's own dipole and the other properties are unchecked.", "properties": {"barrier for holes": {"bar": "missed, with an error in a change of 0.63 eV, where 0.5 was allowed and predicting no change gives 1.03", "least_change_taken_as_resolved": "0.65 eV"}}, "failed": {"barrier for electrons": "an error in a change of 1.63 eV, against a bar of 0.50 and 1.60 for predicting no change"}}, "known_limit": "Against 12 measured cases on GaN and SiC, ten of this method's conduction edges were within about 0.8 eV, as often high as low. MgO's was about 3 eV too low, and that of an oxide of Al and Ti 1.5 eV too high. So a change in the barrier for electrons between insulators was no better than predicting none.", "caveats": ["By our own rule, a cell is partly crystallised if its cations' strongest Bragg peak is over half a perfect crystal's. Glassy ones have 0.15 to 0.4 of it, and some lie between.", "The hybrid's gaps of these glasses can miss those of real films by about 2 eV either way. Silica's is 9.9 eV against a measured 8.9 (Afanas'ev and Stesmans, 2000), and MgO's barriers on GaN are 2.3 eV for holes and 0.1 for electrons, against a measured 1.2 and 2.8 (Supardan and colleagues, 2019)."], "percent_of_stacks_with_a_gap": 100.0, "channel_gap_ev": 3.154, "values": {"electron_barrier_ev": 1.727, "hole_barrier_ev": 0.742, "insulator_gap_ev": 5.623, "density_g_cm3": 4.844, "optical_permittivity": 4.187}, "standard_errors_of_sampling": {"electron_barrier_ev": 0.119, "hole_barrier_ev": 0.117, "insulator_gap_ev": 0.105, "density_g_cm3": 0.031, "optical_permittivity": 0.023}, "partly_crystallised_but_counted_with_the_rest": {"stacks": "0 of 10", "cells_of_the_glass": "0 of 6"}, "definitions": "The barrier for holes is the channel's valence edge less the insulator's, and that for electrons is the insulator's conduction edge less the channel's. By our own rule, the glass's valence edge passes over one filled level for every 20 anions, which in oxides usually puts it 0.2 to 0.7 eV under the highest, and with nitrogen can put it further. Its conduction edge passes over up to as many empty levels that are spread over fewer than ten atoms.", "run_times": ["r²SCAN and HSE06 on the channel's crystal in our DFT code (4 atoms): 11 s on 16 vCPUs (Intel Xeon).", "melt, quench and vibrations of the glass with PET-MAD, 6 runs (100 atoms): 1,692 to 2,012 s each on 4 vCPUs (AMD EPYC).", "r²SCAN relaxation of the glass in our DFT code, 6 runs (100 atoms): 200 to 399 s each on 16 vCPUs (AMD EPYC, Intel Xeon).", "levels of the glass in our DFT code, once with HSE06 and twice with dielectric-dependent PBE0, 6 runs (100 atoms): 235 to 506 s each on 16 vCPUs (AMD EPYC, Intel Xeon).", "melt and quench of the insulator on the channel with PET-MAD, 10 runs (282 atoms): 1,252 to 2,584 s each on 16 vCPUs (AMD EPYC).", "r²SCAN relaxation of the stack in our DFT code, 10 runs (372 atoms): 445 to 986 s each on 16 vCPUs (Intel Xeon)."]}